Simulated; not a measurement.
{"formula": "La2MgSnO6", "space_group": "R-3", "property": "band gap under pressure", "method": {"name": "r²SCAN, from cells of slightly less and more volume with the shape and atoms relaxed, at 0 K", "program": "dft", "known_error": "In our tests of r²SCAN on nine mostly stiff crystals without moments, the gap's dE/d ln V was on average 1.0 eV from the measured one and its dE/dP 7 meV per GPa, though a soft crystal's error per GPa can be many times that."}, "notes": ["The slopes leave out spin–orbit coupling, which can change them.", "The remaining notes are on the crystal's structure and ground state.", "The gap in r²SCAN is typically 20 to 30% too narrow, by our tests."], "caution": "Some of these results are doubtful; see the notes after them.", "values": {"gap_slope_with_pressure_meV_per_GPa": null, "gap_slope_with_log_volume_eV": null, "least_direct_gap_slope_with_log_volume_eV": null, "hydrostatic_bulk_modulus_GPa": 149}, "structure": {"cell": {"a": 5.707, "c": 13.712}, "sites": [["La", "6c", 0, 0, 0.2501], ["Mg", "3a", 0, 0, 0], ["Sn", "3b", 0, 0, 0.5], ["O", "18f", 0.0026, 0.419, 0.2504]], "relaxed_in": "r²SCAN", "starting_structure": "a calculated one from the Alexandria database"}, "ground_state": {"method": "r²SCAN", "program": "dft", "energy_above_hull_meV_per_atom": 15, "band_gap_eV": 4.99, "band_gap_with_spin_orbit_eV": 4.99, "magnetic_order": "none"}, "notes_on_the_results": {"notes": ["With 2% less and more volume (steps of 0.02 in ln V), and the shape and atoms relaxed, the pressure changes by +3.13 and −2.83 GPa, which is a bulk modulus of 149 GPa. Each 1% of volume changes a by 0.30% and c by 0.41%.", "The r²SCAN gap changes by +109 meV when squeezed and by −164 meV when stretched. Those make no single slope. The squeezed side alone gives a dE/d ln V of −5.45 eV and the stretched side −8.18, and neither counts as a result.", "The least direct gap changes by +111 meV when squeezed and by −164 meV when stretched. Those make no single slope. The squeezed side alone gives a dE/d ln V of −5.53 eV and the stretched side −8.20, and neither counts as a result.", "Its elastic constants didn't settle whether the structure is mechanically stable, and these results are for it with its symmetry kept.", "The remaining notes are on the crystal's structure and ground state.", "The crystal lies 15 meV per atom above another structure of this formula, one from the Materials Project in space group P2_1/c."]}, "run_times": {"this_property": ["r²SCAN relaxation in a fixed cell, 5 runs (10 atoms, 7×7×7 k-mesh): from 6 s (1 step) to 10 s (3 steps) on 16 vCPUs (AMD EPYC), summing to 44 s.", "r²SCAN single point with band energies, 3 runs (10 atoms, 4×4×4 k-mesh): from 6 s (bands at 47 k-points) to 6 s (bands at 44 k-points) on 4 vCPUs (AMD EPYC), summing to 18 s.", "Together these used 13 vCPU-minutes."]}}